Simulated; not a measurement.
{"series": "W_Se in monolayer WSe₂", "what_changes": "the biaxial strain", "about": "These values are gathered from the members' own records, and the series may have further members that aren't given here. A pair of members is compared in the methods that have both. The methods disagree on it if two put it in opposite orders, each by more than any stated margin, and it's otherwise too close to tell if one is within that margin. Signs are counted likewise. A percentage is null where the mean size is within the margin. Agreement between methods doesn't show that they're right.", "quantities": [{"quantity": "the neutral defect's formation energy, with every element from its own phase, in eV", "methods_and_checks": ["Plane-wave DFT, of single defects or pairs in free-standing monolayers, in cells of 72 to 252 sites at Γ, with no spin–orbit coupling. Each charge's lowest shape and spin was searched for, and charged cells are corrected to a lone defect. HSE06, r²SCAN+rVV10 and rev-vdW-DF2 are relaxed on their own lattices. The screened hybrid, whose exact exchange follows the sheet's screening, is a single point on HSE06's structure. X_Y is X on a site of Y, v a vacancy, ad an adatom and i an interstitial. The levels missed their lab check, by about 15% of the gap against 12 that were measured on substrates, and ordered those no better than chance. HSE06's type of doping was right in 24 of 26 cases. No formation energy was checked against a measurement."], "members": [{"member": "-2%", "note": "At the charge 0 the same atoms were 0.2 eV lower as another defect, in HSE06, which isn't counted.", "HSE06": 6.25, "r²SCAN+rVV10": 6.3, "rev-vdW-DF2": 6.02}, {"member": "0%", "HSE06": 6.44, "r²SCAN+rVV10": 6.47, "rev-vdW-DF2": 6.18}, {"member": "+2%", "HSE06": 6.32, "r²SCAN+rVV10": 6.31, "rev-vdW-DF2": 5.97}, {"member": "+4%", "HSE06": 6.01, "r²SCAN+rVV10": 6.02, "rev-vdW-DF2": 5.71}], "agreement": {"margin": 0.1, "all methods": {"on_each_member's_sign": {"agree": 4, "disagree": 0}, "on_each_pair's_order": {"agree": 5, "disagree": 0, "too_close_to_tell": 1}}, "r²SCAN+rVV10 against HSE06": {"on_each_member's_sign": {"agree": 4, "disagree": 0}, "on_each_pair's_order": {"agree": 5, "disagree": 0, "too_close_to_tell": 1}, "mean_difference": 0.02, "mean_absolute_difference_as_percent_of_the_mean_size": 0.4, "mean_absolute_difference_in_changes_between_members_as_percent_of_their_mean_size": 14.7}, "rev-vdW-DF2 against HSE06": {"on_each_member's_sign": {"agree": 4, "disagree": 0}, "on_each_pair's_order": {"agree": 5, "disagree": 0, "too_close_to_tell": 1}, "mean_difference": -0.285, "mean_absolute_difference_as_percent_of_the_mean_size": 4.6, "mean_absolute_difference_in_changes_between_members_as_percent_of_their_mean_size": 29.4}}}, {"quantity": "the (+1/0) level, in eV above the middle of each method's own gap", "methods_and_checks": ["Plane-wave DFT, of single defects or pairs in free-standing monolayers, in cells of 72 to 252 sites at Γ, with no spin–orbit coupling. Each charge's lowest shape and spin was searched for, and charged cells are corrected to a lone defect. HSE06, r²SCAN+rVV10 and rev-vdW-DF2 are relaxed on their own lattices. The screened hybrid, whose exact exchange follows the sheet's screening, is a single point on HSE06's structure. X_Y is X on a site of Y, v a vacancy, ad an adatom and i an interstitial. The levels missed their lab check, by about 15% of the gap against 12 that were measured on substrates, and ordered those no better than chance. HSE06's type of doping was right in 24 of 26 cases. No formation energy was checked against a measurement."], "members": [{"member": "-2%", "note": "HSE06's gap is 2.15 eV. At the charge 0 the same atoms were 0.2 eV lower as another defect, in HSE06, which isn't counted.", "HSE06": -0.31, "screened hybrid": -0.26, "r²SCAN+rVV10": -0.26, "rev-vdW-DF2": -0.23}, {"member": "0%", "note": "HSE06's gap is 2.08 eV.", "HSE06": -0.37, "screened hybrid": -0.32, "r²SCAN+rVV10": -0.32, "rev-vdW-DF2": -0.32}, {"member": "+2%", "note": "HSE06's gap is 1.79 eV.", "HSE06": -0.41, "screened hybrid": -0.3, "r²SCAN+rVV10": -0.31, "rev-vdW-DF2": -0.34}, {"member": "+4%", "note": "HSE06's gap is 1.49 eV.", "HSE06": -0.45, "screened hybrid": -0.34, "r²SCAN+rVV10": -0.37, "rev-vdW-DF2": -0.41}], "agreement": {"margin": 0.1, "all methods": {"on_each_member's_sign": {"agree": 4, "disagree": 0}, "on_each_pair's_order": {"agree": 0, "disagree": 0, "too_close_to_tell": 6}}, "screened hybrid against HSE06": {"on_each_member's_sign": {"agree": 4, "disagree": 0}, "on_each_pair's_order": {"agree": 0, "disagree": 0, "too_close_to_tell": 6}, "mean_difference": 0.08, "mean_absolute_difference_as_percent_of_the_mean_size": 20.8, "mean_absolute_difference_in_changes_between_members_as_percent_of_their_mean_size": null}, "r²SCAN+rVV10 against HSE06": {"on_each_member's_sign": {"agree": 4, "disagree": 0}, "on_each_pair's_order": {"agree": 1, "disagree": 0, "too_close_to_tell": 5}, "mean_difference": 0.07, "mean_absolute_difference_as_percent_of_the_mean_size": 18.2, "mean_absolute_difference_in_changes_between_members_as_percent_of_their_mean_size": null}, "rev-vdW-DF2 against HSE06": {"on_each_member's_sign": {"agree": 4, "disagree": 0}, "on_each_pair's_order": {"agree": 1, "disagree": 0, "too_close_to_tell": 5}, "mean_difference": 0.06, "mean_absolute_difference_as_percent_of_the_mean_size": 15.6, "mean_absolute_difference_in_changes_between_members_as_percent_of_their_mean_size": null}}}, {"quantity": "the (0/-1) level, in eV above the middle of each method's own gap", "methods_and_checks": ["Plane-wave DFT, of single defects or pairs in free-standing monolayers, in cells of 72 to 252 sites at Γ, with no spin–orbit coupling. Each charge's lowest shape and spin was searched for, and charged cells are corrected to a lone defect. HSE06, r²SCAN+rVV10 and rev-vdW-DF2 are relaxed on their own lattices. The screened hybrid, whose exact exchange follows the sheet's screening, is a single point on HSE06's structure. X_Y is X on a site of Y, v a vacancy, ad an adatom and i an interstitial. The levels missed their lab check, by about 15% of the gap against 12 that were measured on substrates, and ordered those no better than chance. HSE06's type of doping was right in 24 of 26 cases. No formation energy was checked against a measurement."], "members": [{"member": "-2%", "note": "HSE06's gap is 2.15 eV. At the charge -1, r²SCAN+rVV10 has another shape or spin than HSE06, and rev-vdW-DF2 starts from that. At the charge 0 the same atoms were 0.2 eV lower as another defect, in HSE06, which isn't counted.", "HSE06": 0.75, "screened hybrid": 0.73, "r²SCAN+rVV10": 0.7, "rev-vdW-DF2": 0.63}, {"member": "0%", "note": "HSE06's gap is 2.08 eV.", "HSE06": 0.51, "screened hybrid": 0.51, "r²SCAN+rVV10": 0.42, "rev-vdW-DF2": 0.35}, {"member": "+2%", "note": "HSE06's gap is 1.79 eV.", "HSE06": 0.55, "screened hybrid": 0.51, "r²SCAN+rVV10": 0.52, "rev-vdW-DF2": 0.52}, {"member": "+4%", "note": "HSE06's gap is 1.49 eV.", "HSE06": 0.71, "screened hybrid": 0.66, "r²SCAN+rVV10": 0.63, "rev-vdW-DF2": 0.6}], "agreement": {"margin": 0.1, "all methods": {"on_each_member's_sign": {"agree": 4, "disagree": 0}, "on_each_pair's_order": {"agree": 3, "disagree": 0, "too_close_to_tell": 3}}, "screened hybrid against HSE06": {"on_each_member's_sign": {"agree": 4, "disagree": 0}, "on_each_pair's_order": {"agree": 4, "disagree": 0, "too_close_to_tell": 2}, "mean_difference": -0.0275, "mean_absolute_difference_as_percent_of_the_mean_size": 4.4, "mean_absolute_difference_in_changes_between_members_as_percent_of_their_mean_size": 19.3}, "r²SCAN+rVV10 against HSE06": {"on_each_member's_sign": {"agree": 4, "disagree": 0}, "on_each_pair's_order": {"agree": 4, "disagree": 0, "too_close_to_tell": 2}, "mean_difference": -0.0625, "mean_absolute_difference_as_percent_of_the_mean_size": 9.9, "mean_absolute_difference_in_changes_between_members_as_percent_of_their_mean_size": 23.9}, "rev-vdW-DF2 against HSE06": {"on_each_member's_sign": {"agree": 4, "disagree": 0}, "on_each_pair's_order": {"agree": 3, "disagree": 0, "too_close_to_tell": 3}, "mean_difference": -0.105, "mean_absolute_difference_as_percent_of_the_mean_size": 16.7, "mean_absolute_difference_in_changes_between_members_as_percent_of_their_mean_size": 45.5}}}]}